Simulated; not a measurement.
{"formula": "Ca8RhAg2", "space_group": "C2/m", "property": "electric field gradients and quadrupole couplings", "method": {"name": "r²SCAN", "program": "dft", "known_error": "In our tests on 74 crystals, 83 quadrupole couplings of various elements lay typically 10% from the measured ones, and within 25% four times in five, though small ones can be far off."}, "notes": ["The gradients are for atoms at rest. Vzz is the tensor's principal value of largest size. A coupling is the size of eQVzz/h, for the isotope's tabulated quadrupole moment Q (Stone, IAEA, INDC(NDS)-0833, 2021). A site's number counts its element's sites in the structure's order."], "caution": "Some of these results are doubtful; see the notes after them.", "values": {"sites": {"Ca1": {"Vzz_1e21_V_per_m2": -2.46, "asymmetry": 0.17, "Vzz_axis": "towards a neighbouring Rh", "isotope": "43Ca", "quadrupole_coupling_size_MHz": 2.43, "highest_NQR_line_MHz": 0.518}, "Ca2": {"Vzz_1e21_V_per_m2": -2.0, "asymmetry": 0.25, "Vzz_axis": "along a (towards a neighbouring Rh)", "isotope": "43Ca", "quadrupole_coupling_size_MHz": 1.97, "highest_NQR_line_MHz": 0.42}, "Ca3": {"Vzz_1e21_V_per_m2": -0.34, "asymmetry": 0.52, "Vzz_axis": "along c (towards a neighbouring Ag)", "isotope": "43Ca", "quadrupole_coupling_size_MHz": 0.34, "highest_NQR_line_MHz": 0.071}, "Ca4": {"Vzz_1e21_V_per_m2": 1.59, "asymmetry": 0.42, "Vzz_axis": "at 80° to its shortest bond (to Rh)", "isotope": "43Ca", "quadrupole_coupling_size_MHz": 1.57, "highest_NQR_line_MHz": 0.33}, "Rh": {"Vzz_1e21_V_per_m2": 2.05, "asymmetry": 0.48}, "Ag": {"Vzz_1e21_V_per_m2": 1.41, "asymmetry": 0.32}}}, "structure": {"cell": {"a": 18.645, "b": 5.275, "c": 7.174, "beta": 107.44}, "sites": [["Ca", "4i", 0.0887, 0, 0.4159], ["Ca", "4i", 0.1557, 0, 0.9604], ["Ca", "4i", 0.2926, 0, 0.6906], ["Ca", "4i", 0.471, 0, 0.1953], ["Rh", "2a", 0, 0, 0], ["Ag", "4i", 0.3156, 0, 0.2869]], "relaxed_in": "r²SCAN", "starting_structure": "a calculated one from the Alexandria database"}, "ground_state": {"method": "r²SCAN", "program": "dft", "energy_above_hull_meV_per_atom": 61, "magnetic_order": "none"}, "notes_on_the_results": {"notes": ["At Ca3, a coarser mesh of k-points changes the gradient by 9%.", "At Rh and Ag, a coarser mesh of k-points may change the gradient by up to a quarter, or by 0.04 × 10²¹ V/m² where it is small."]}, "run_times": {"this_property": ["r²SCAN single point with electric field gradients, 2 runs (11 atoms): 12 s (315 k-points) and 20 s (576 k-points) on 16 vCPUs (AMD EPYC)."]}}